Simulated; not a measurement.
{"formula": "BaGeTe2", "space_group": "C2/c", "property": "dielectric response", "method": {"name": "r²SCAN perturbation theory for the field, and r²SCAN+rVV10 finite displacements for the vibrations, at 0 K", "program": "dft", "known_error": "In our tests against measurements, in r²SCAN, electronic permittivities of main-group and closed-shell compounds were typically 4% too high (65 crystals), and static ones from 20 to 40 were 16% off (20, mostly measured at room temperature)."}, "notes": ["The indices and the reflectance, at normal incidence, hold well below the gap and above the vibrations, and the polarisability is by Clausius and Mossotti's relation. A single permittivity is a mean over directions, and the single index and the reflectance follow from the mean electronic permittivity. The principal indices are listed lowest first, and the birefringence is their spread.", "Tensors have x along a and y in the plane of a and b, and a Born tensor is that of the atom at its site's listed position, with a row for each direction of the field.", "The listed frequencies are harmonic, at Γ and transverse, with each degenerate set given once. Stability away from Γ wasn't calculated.", "The values leave out spin–orbit coupling.", "The remaining notes are on the crystal's structure and ground state.", "The gap in r²SCAN+rVV10 is typically 20 to 30% too narrow, by our tests."], "caution": "Some of these results are doubtful; see the notes after them.", "values": {"static_permittivity": 26.2, "electronic_permittivity": 8.09, "ionic_permittivity": 18.1, "refractive_index": 2.84, "principal_refractive_indices": [2.54, 2.727, 3.224], "birefringence": 0.683, "reflectance_below_the_gap": 0.23, "electronic_polarisability_Å3_per_formula_unit": 25.5, "static_permittivity_tensor": [[18.5, 0, 3.7], [0, 10.1, 0], [3.7, 0, 50.1]], "electronic_permittivity_tensor": [[7.7, 0, -0.84], [0, 6.45, 0], [-0.84, 0, 10.1]], "born_charges_e": [{"site": "Ba", "mean": 2.63, "tensor": [[2.46, 0, 0.54], [0, 2.73, 0], [0.18, 0, 2.7]]}, {"site": "Ge", "mean": 2.41, "tensor": [[2.33, 0, -0.86], [0, 0.81, 0], [-0.67, 0, 4.09]]}, {"site": "Te", "mean": -2.52, "tensor": [[-2.4, 0.41, 0.16], [0.07, -1.77, 0.47], [0.24, 0.17, -3.4]]}], "infrared_active_frequencies_cm-1": [18, 57, 75, 85, 88, 118, 126, 156, 164], "permittivity_that_each_adds": [7.29, 0.69, 6.16, 2.51, 0.01, 0.38, 0.36, 0.59, 0.17], "other_optical_frequencies_cm-1": [27, 37, 40, 61, 61, 70, 95, 103, 120, 127, 156, 157], "highest_polar_longitudinal_frequency_cm-1": 177}, "structure": {"cell": {"a": 9.055, "b": 10.294, "c": 7.645, "beta": 121.36}, "sites": [["Ba", "4e", 0, 0.1373, 0.25], ["Ge", "4e", 0, 0.5649, 0.25], ["Te", "8f", 0.223, 0.396, 0.2202]], "relaxed_in": "r²SCAN+rVV10", "starting_structure": "a calculated one from the Alexandria database"}, "ground_state": {"method": "r²SCAN+rVV10", "program": "dft", "energy_above_hull_meV_per_atom": 141, "magnetic_order": "none"}, "notes_on_the_results": {"notes": ["Of the 18.1 that the ions add to the mean permittivity, 7.29 comes from the vibration at 18 cm⁻¹ (kinetic energy 55% Te, 28% Ba and 17% Ge), 6.16 from that at 75 cm⁻¹ (77% Ge and 17% Te) and 2.51 from that at 85 cm⁻¹ (65% Ba and 34% Te). The polar vibrations' mean frequency, weighted by what each adds and taken over inverse squares, is 27 cm⁻¹.", "The lowest optical vibration's kinetic energy is 55% Te, 28% Ba and 17% Ge, and the highest one's 67% Ge and 32% Te.", "The lowest frequency is too near zero to tell whether the crystal would distort, since for such a vibration a real one under 20 cm⁻¹ can't be told from an imaginary one.", "The structure's symmetry forbids piezoelectricity."]}, "run_times": {"this_property": ["r²SCAN+rVV10 finite-difference Γ-point phonons with their ground state (8 atoms, 48 k-points): 50 s on 16 vCPUs (Intel Xeon).", "r²SCAN DFPT permittivity and Born charges with their ground state (8 atoms, 48 k-points, 160-point k-mesh for the density and further k-points of its own for the field's response): 67 s on 16 vCPUs (Intel Xeon).", "Together these used 31 vCPU-minutes."]}}